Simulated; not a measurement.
{"formula": "CaBi2Ta2O9", "space_group": "Cmc2_1", "property": "effective masses", "method": {"name": "r²SCAN without spin–orbit coupling or phonons, as the bare bands' conductivity masses, averaged over each edge's carriers at 300 K", "program": "The DFT code and BoltzTraP2 26.3.1"}, "notes": ["A carrier's mass is the harmonic mean over directions.", "The distance to the next band is the least at one k-point, among the states within 0.1 eV of the edge.", "Spin–orbit coupling on its heavy atoms can change the masses markedly.", "Values are capped at 50 mₑ. A heavier mass is only rough, and the interpolation's noise can make it far too light.", "Coordinates of k are in the reciprocal axes of the conventional cell.", "The remaining notes are on the crystal's structure and ground state.", "With spin–orbit coupling a gap in r²SCAN is usually too narrow, so it needn't be nearer the real one than the gap without."], "caution": "Some of these results are doubtful; see the notes after them.", "structure": {"cell": {"a": 25.101, "b": 5.435, "c": 5.491}, "sites": [["Ca", "4a", 0, 0.2447, 0], ["Bi", "8b", 0.1989, 0.2213, 0.0418], ["Ta", "8b", 0.0815, 0.2525, 0.4659], ["O", "4a", 0, 0.3274, 0.4297], ["O", "8b", 0.0615, 0.0371, 0.7342], ["O", "8b", 0.0858, 0.4483, 0.1515], ["O", "8b", 0.1543, 0.1722, 0.4522], ["O", "8b", 0.251, 0.484, 0.2635]], "relaxed_in": "r²SCAN", "starting_structure": "a measured one from the Crystallography Open Database"}, "values": {"electron_mass_mₑ": 0.88, "electron_masses_by_direction_mₑ": {"along c": 0.52, "along b": 0.69, "along a": "over 50"}, "electron_density_of_states_mass_mₑ": 1.5, "effective_density_of_conduction_states_at_300_K_per_cm3": 4.7e+19, "conduction_bottom_at": "Γ", "distance_to_the_next_conduction_band_eV": 0.03, "hole_mass_mₑ": 5.2, "hole_masses_by_direction_mₑ": {"along c": 3.8, "along b": 5.4, "along a": 7.7}, "hole_density_of_states_mass_mₑ": 11, "effective_density_of_valence_states_at_300_K_per_cm3": 9.2e+20, "valence_top_at": "zone-boundary point k = (1, 0, 0)", "distance_to_the_next_valence_band_eV": 0.0}, "ground_state": {"method": "r²SCAN", "program": "dft", "energy_above_hull_meV_per_atom": 0, "magnetic_order": "none"}, "notes_on_the_results": {"notes": ["Electrons, whose edge lies at Γ: 0.52 mₑ along c, 0.69 along b and 75 along a, with a harmonic mean of 0.88. Their density-of-states mass, with all bands and valleys, is 1.53 mₑ. At the edge's own wavevector, the next band lies 0.05 eV higher. Among the states within 0.1 eV of the edge, that vertical distance falls to about 0.03 eV.", "HSE06 puts the valence top near k = (0.91, 0.46, 0.39), so the holes' masses may differ from these.", "With spin–orbit coupling the conduction bottom is at a point near k = (0.96, 0.04, 0), so the electrons' masses may differ from these.", "The remaining notes are on the crystal's structure and ground state.", "Learned potentials relaxed some other structures of this formula and put them higher, and DFT didn't calculate them, so one may still be lower.", "Without spin–orbit coupling, a wide gap in r²SCAN of an oxide of Bi is typically within about 10% of the measured edge of absorption."], "on_the_method": {"known_error": "We have no test on bands as narrow as its holes', whose masses depend strongly on the functional, and whose real carriers often hop as small polarons."}}, "run_times": {"this_property": ["r²SCAN single point with band energies, 6 runs (28 atoms, 36 k-points): from 20 s (bands at 34 k-points) to 2.3 min (bands at 225 k-points) on 16 vCPUs, summing to 7.0 min.", "r²SCAN single point with band energies (28 atoms, 36 k-points, bands at 1 k-point): 25 s on 4 vCPUs (AMD EPYC).", "BoltzTraP2, band interpolation and Boltzmann transport (28 atoms, 8 bands, 513 irreducible k-points): 13 s on 4 vCPUs (AMD EPYC).", "Together these used 1.9 vCPU-hours."]}}